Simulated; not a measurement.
{"formula": "LaPt2GaGe", "space_group": "P4/nmm", "property": "relaxed structure and formation energy", "method": {"name": "r²SCAN", "program": "our DFT code", "known_error": "On alloys and other crystals with few anions or none in our tests, it missed measured formation enthalpies by 0.05 eV per atom and volumes by 1.5% on average. Its competing phases and elements may have used any of our builds. Put on one zero, their energies agreed within 0.13 meV per atom in nine of ten, but about one magnetic run in fifty ended in another state."}, "notes": ["A learned potential took the relaxation's first steps, and DFT finished it. No distortion of lower symmetry was looked for, except any that an order of spins or orbitals brings, so the crystal may be unstable against one.", "The values with spin–orbit coupling rest on a further run, with no atom moved. All the others leave it out. In our tests on six compounds, our DFT code and VASP differed by 0.01 eV per atom on average in the coupling's effect on the formation energy.", "The hull is built from a list of measured and predicted phases of these elements, in the same method. Most of those were relaxed by a learned potential and then loosely by DFT, which in a few left the potential's cell as it was.", "In our tests the cohesive energies of 22 transition metals missed by 0.4 eV per atom on average, and a compound carries its elements' errors in proportion.", "The states at the Fermi level are averaged over about 0.1 eV.", "A label such as Pt1 counts that element's sites, in the structure's order.", "The formation energy is relative to double hcp La, fcc Pt, α-Ga and diamond Ge.", "Our list of phases has no other structure of this formula, so none was compared."], "values": {"formation_energy_eV_per_atom": -1.061, "energy_above_hull_meV_per_atom": 1, "cohesive_energy_eV_per_atom": 5.46, "band_gap_eV": 0.0, "states_at_fermi_level_per_eV_per_atom": 0.54, "unenhanced_sommerfeld_coefficient_mJ_per_K2_per_mol_of_atoms": 1.28, "density_g_per_cm3": 11.45, "volume_Å3_per_atom": 19.47, "magnetic_order": "none", "formation_energy_with_spin_orbit_eV_per_atom": -1.044, "band_gap_with_spin_orbit_eV": 0.0, "states_at_fermi_level_with_spin_orbit_per_eV_per_atom": 0.58, "dimensions_of_bonding": 3, "is_polar": false, "nearest_neighbours_Å": {"Pt–Ge": 2.47, "Pt–Ga": 2.56, "La–Pt": 3.3}, "neighbours": {"La": "8 Pt (4 at 3.30 and 4 at 3.39 Å), 4 Ge at 3.34 Å and 4 Ga at 3.34 Å [1 more Ge at 3.91 Å]", "Pt1": "4 Ge at 2.55 Å, 4 Pt at 3.08 Å and 4 La at 3.39 Å", "Pt2": "1 Ge at 2.47 Å, 4 Ga at 2.56 Å and 4 La at 3.30 Å", "Ga": "4 Pt at 2.56 Å, 4 Ga at 3.08 Å and 4 La at 3.34 Å", "Ge": "5 Pt (1 at 2.47 and 4 at 2.55 Å) and 4 La at 3.34 Å [1 more La at 3.91 Å]"}, "lowest_mixture_of_other_formulas": [{"formula": "La2Pt4GaGe3", "space_group": "P-4m2", "share_of_atoms": 0.5, "formation_energy_eV_per_atom": -1.056, "structure_is_from": "Alexandria"}, {"formula": "La2Pt4Ga3Ge", "space_group": "P-4m2", "share_of_atoms": 0.5, "formation_energy_eV_per_atom": -1.069, "structure_is_from": "Alexandria"}], "energy_above_that_mixture_meV_per_atom": 1}, "structure": {"origin_choice": 2, "cell": {"a": 4.359, "c": 10.25}, "sites": [["La", "2c", 0.25, 0.25, 0.2531], ["Pt", "2a", 0.75, 0.25, 0], ["Pt", "2c", 0.25, 0.25, 0.6311], ["Ga", "2b", 0.75, 0.25, 0.5], ["Ge", "2c", 0.25, 0.25, 0.8716]], "relaxed_in": "r²SCAN", "before_relaxation": {"source": "a calculated one from the Open Quantum Materials Database", "space_group": "P4/nmm", "origin_choice": 2, "cell": {"a": 4.373, "c": 10.34}, "sites": [["La", "2c", 0.25, 0.25, 0.2528], ["Pt", "2a", 0.75, 0.25, 0], ["Pt", "2c", 0.25, 0.25, 0.6321], ["Ga", "2b", 0.75, 0.25, 0.5], ["Ge", "2c", 0.25, 0.25, 0.8713]]}}, "notes_on_the_results": {"notes": ["The relaxed crystal is itself among the listed phases, one from OQMD.", "No lower state came from starting with parallel or opposed spins."]}, "run_times": {"relaxation_and_ground_state": ["The learned potential PET-MAD, first guess at the structure, which DFT may not use (10 atoms): 10 s on 4 vCPUs (Intel Xeon).", "Our DFT code, r²SCAN single point, 9 runs (10 atoms): from 10 s (196 k-points, light settings) to 25 s (192 k-points, spin-polarised, light settings) on 4 vCPUs (AMD EPYC), summing to 2.5 min.", "Our DFT code, r²SCAN single point, 3 runs (20 atoms, spin-polarised, light settings): from 14 s (96 k-points) to 17 s (98 k-points) on 16 vCPUs (AMD EPYC), summing to 46 s.", "Our DFT code, r²SCAN relaxation (10 atoms, 196 k-points, 5 steps): 25 s on 4 vCPUs (AMD EPYC).", "Our DFT code, r²SCAN relaxation (10 atoms, 432 k-points, 4 steps): 14 s on 16 vCPUs (AMD EPYC).", "Our DFT code, r²SCAN single point with band energies (10 atoms, 256 k-points, bands at 115 k-points): 12 s on 16 vCPUs (AMD EPYC).", "Our DFT code, r²SCAN single point with density of states (10 atoms, 147 k-points, 1,176-point k-mesh for the density of states): 5 s on 16 vCPUs (AMD EPYC).", "Our DFT code, r²SCAN+SOC single point with density of states (10 atoms, 147 k-points, 1,176-point k-mesh for the density of states): 35 s on 16 vCPUs (AMD EPYC).", "Together these used 42 vCPU-minutes."]}}